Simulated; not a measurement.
{"series": "W(CH3)2*, on the clean faces of conductors", "what_changes": "the face", "about": "These values are gathered from the members' own records, and the series may have further members that aren't given here. A pair of members is compared in the methods that have both. The methods disagree on it if two put it in opposite orders, each by more than any stated margin, and it's otherwise too close to tell if one is within that margin. Signs are counted likewise. A percentage is null where the mean size is within the margin. Agreement between methods doesn't show that they're right.", "quantities": [{"quantity": "the energy of W(solid) + 2 CH4(g) → W(CH3)2* + H2(g), in eV", "methods_and_checks": ["Plane-wave PAW DFT. rev-vdW-DF2 made the structures and vibrations, from starts that learned potentials proposed, and r²SCAN+rVV10, optB88-vdW and RPBE are single points on those structures. optB88-vdW is close kin to rev-vdW-DF2, so their agreement shows little, and RPBE has no dispersion, so it binds large fragments too weakly. A star marks what is adsorbed. Each fragment is alone in its cell on a clean face, where a film that grows is crowded and rough. Energies are electronic, with no zero-point energy unless they say so. Against 9 binding energies of H, O and small molecules on Ru, Rh and Ir, derived from measurements, the mean absolute error was 0.33 eV (29% of the mean size) in rev-vdW-DF2, 0.49 (43%) in r²SCAN+rVV10, 0.33 (29%) in optB88-vdW and 0.29 (25%) in RPBE. In rev-vdW-DF2, all of them were too strong. RPBE's error is mostly that of NH₃ and two alkanes, which it binds too weakly or not at all. In rev-vdW-DF2, 7 differences between them of over 0.2 eV (0.61 on average) were 25% off, and 100% had the right sign. So rev-vdW-DF2 missed our pass mark (0.2 eV and 25%, with differences under 50% off and 85% right in sign). Trends between faces are barely tested. No measured case had a halogen, a precursor or a large ligand, or was on Mo or a compound. In all 26 whole reactions that were checked against tabulated enthalpies (of metal halides, carbonyls and RuO₄), all four methods put the way from the gaseous precursor to the film too far uphill, by a mean 1.6 to 1.9 eV a molecule (47% to 57% of the mean size). Their spread doesn't show this error, and how it's shared among the steps is unknown."], "members": [{"member": "W(110)", "rev-vdW-DF2": 0.87, "r²SCAN+rVV10": 0.73, "optB88-vdW": 0.86, "RPBE": 1.64}, {"member": "tetragonal WSi₂(112)", "note": "In DFT 3 of its 5 starts didn't stay whole, and the lowest of those became W(CH3)* + CH3*, so this minimum may be a high and short-lived one, whose energy is no guide to how strongly the face binds it.", "rev-vdW-DF2": 1.12, "r²SCAN+rVV10": 0.96, "optB88-vdW": 1.14, "RPBE": 1.72}], "agreement": {"margin": 0.05, "all methods but RPBE": {"on_each_member's_sign": {"agree": 2, "disagree": 0}, "on_each_pair's_order": {"agree": 1, "disagree": 0}}, "all methods": {"on_each_member's_sign": {"agree": 2, "disagree": 0}, "on_each_pair's_order": {"agree": 1, "disagree": 0}}, "r²SCAN+rVV10 against rev-vdW-DF2": {"on_each_member's_sign": {"agree": 2, "disagree": 0}, "on_each_pair's_order": {"agree": 1, "disagree": 0}, "mean_difference": -0.15, "mean_absolute_difference_as_percent_of_the_mean_size": 15.1, "mean_absolute_difference_in_changes_between_members_as_percent_of_their_mean_size": 8.0}, "optB88-vdW against rev-vdW-DF2": {"on_each_member's_sign": {"agree": 2, "disagree": 0}, "on_each_pair's_order": {"agree": 1, "disagree": 0}, "mean_difference": 0.005, "mean_absolute_difference_as_percent_of_the_mean_size": 1.5, "mean_absolute_difference_in_changes_between_members_as_percent_of_their_mean_size": 12.0}, "RPBE against rev-vdW-DF2": {"on_each_member's_sign": {"agree": 2, "disagree": 0}, "on_each_pair's_order": {"agree": 1, "disagree": 0}, "mean_difference": 0.685, "mean_absolute_difference_as_percent_of_the_mean_size": 68.8, "mean_absolute_difference_in_changes_between_members_as_percent_of_their_mean_size": 68.0}}}]}